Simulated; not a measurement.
{"formula": "Sr2GaTaO6", "space_group": "C2/m", "property": "lattice thermal conductivity", "of": {"temperature_K": 600}, "method": {"name": "the phonons' Boltzmann equation with three-phonon, four-phonon and isotope scattering, and wave-like tunnelling between branches, on forces from r²SCAN", "program": "The DFT code, phono3py 4.13 and FourPhonon 1.3, with our own scripts for the force constants", "known_error": "In our test of r²SCAN near 300 K on 7 crystals with such strongly damped phonons, it was typically a factor of 1.4 from the measured value, and mostly too low."}, "notes": ["The conductivity is a mean over directions, for the perfect lattice as it is at 0 K, whether or not that survives to this temperature.", "The force constants were fitted to the forces in 142 randomly displaced supercells, with Born charges found by perturbation theory with r²SCAN.", "The strongest bonds set the cubic forces' share, which says little of a loosely held atom.", "The carriers' medians are weighted by the heat that each mode carries, and that of the free path needn't be the product of the other two. These medians follow whichever modes still carry the heat, so more scattering can raise them.", "Branches are counted from the lowest at each wavevector.", "The phonons' mesh has 810 wavevectors, and a listed mode's share of the heat is that of all its equivalent wavevectors together. The modes nearest Γ also stand for the longer waves that the mesh misses, so their shares, and those of the lowest frequencies, depend on the mesh. The four-phonon rates are sampled at random, so the lifetime and share of a mode that is scattered mostly that way can be far off.", "Tunnelling between branches is in the conductivity, and is left out of the shares of the heat and of the medians.", "An element's sites are numbered in the order in which the structure lists them.", "Wavevectors q are in the reciprocal axes of the conventional cell.", "The values leave out spin–orbit coupling.", "The remaining notes are on the crystal's structure and ground state.", "In a wide-gap oxide of Ti, V, Nb, Ta, Mo or W, the gap in r²SCAN is typically 0 to 15% below the measured edge of absorption, by our tests."], "caution": "Some of these results are doubtful; see the notes after them.", "values": {"conductivity_W_per_m_K": 2.6, "conductivity_by_axis_W_per_m_K": {"a": 2.5, "b": 2.6, "c": 2.8}, "principal_conductivities_W_per_m_K": [2.4, 2.6, 2.8], "isotopically_pure_conductivity_W_per_m_K": 2.6, "conductivity_in_100_nm_grains_W_per_m_K": 2.5, "conductivity_by_axis_within_one_100_nm_grain_W_per_m_K": {"a": 2.4, "b": 2.5, "c": 2.6}, "frequency_below_which_heat_is_carried_in_100_nm_grains_cm-1": {"50%": 150, "90%": 390}, "percent_of_heat_by_the_lowest_three_branches_in_100_nm_grains": 38, "lattice_thermal_diffusivity_mm2_per_s": 0.82, "isochoric_heat_capacity_MJ_per_m3_K": 3.17, "heat_carriers": {"median_free_path_nm": 1.3, "median_speed_km_per_s": 2.8, "median_lifetime_ps": 0.59, "percent_of_heat_capacity_that_carries_half_the_heat": 8.3}, "frequency_below_which_heat_is_carried_cm-1": {"50%": 142, "90%": 386}, "percent_of_heat_by_frequency_cm-1": {"0 to 100": 43, "100 to 200": 23, "200 to 300": 12, "300 to 400": 15, "400 to 500": 3, "500 to 600": 3, "over 600": 2}, "percent_of_heat_by_branch": {"1": 12, "2": 20, "3": 9, "4": 4, "5": 2, "6": 1, "7 to 30": 51}, "modes_that_carry_the_most_heat": [{"branch": 3, "at": "q = (1/5, 0, −1/9)", "equivalent_wavevectors": 2, "frequency_cm-1": 52, "speed_km_per_s": 6.6, "lifetime_ps": 5.7, "percent_of_heat": 2.2}, {"branch": 3, "at": "q = (0, 0, 1/9)", "equivalent_wavevectors": 2, "frequency_cm-1": 55, "speed_km_per_s": 6.6, "lifetime_ps": 5.0, "percent_of_heat": 2.0}, {"branch": 2, "at": "q = (1/5, 0, 0)", "equivalent_wavevectors": 2, "frequency_cm-1": 32, "speed_km_per_s": 3.6, "lifetime_ps": 14, "percent_of_heat": 1.7}, {"branch": 2, "at": "q = (0, 1/9, 1/9)", "equivalent_wavevectors": 4, "frequency_cm-1": 40, "speed_km_per_s": 3.5, "lifetime_ps": 8.0, "percent_of_heat": 1.5}, {"branch": 3, "at": "q = (0, 1/9, 0)", "equivalent_wavevectors": 2, "frequency_cm-1": 44, "speed_km_per_s": 6.5, "lifetime_ps": 4.2, "percent_of_heat": 1.4}, {"branch": 2, "at": "q = (1/5, 1/9, −1/9)", "equivalent_wavevectors": 4, "frequency_cm-1": 38, "speed_km_per_s": 3.6, "lifetime_ps": 6.9, "percent_of_heat": 1.3}, {"branch": 2, "at": "q = (0, 1/9, 0)", "equivalent_wavevectors": 2, "frequency_cm-1": 25, "speed_km_per_s": 3.9, "lifetime_ps": 10, "percent_of_heat": 1.2}, {"branch": 2, "at": "q = (1/5, 0, −1/9)", "equivalent_wavevectors": 2, "frequency_cm-1": 27, "speed_km_per_s": 3.5, "lifetime_ps": 7.9, "percent_of_heat": 0.9}], "heat_capacity_weighted_anharmonic_linewidth_percent_of_frequency": 7.0, "cubic_forces_at_classical_thermal_displacements_percent_of_harmonic": 19, "four_phonon_percent_of_heat_carrying_phonons_scattering": 24, "tunnelling_percent_of_conductivity": 31}, "structure": {"cell": {"a": 9.651, "b": 5.574, "c": 5.592, "beta": 125.39}, "sites": [["Sr", "4i", 0.2503, 0, 0.7515], ["Ga", "2a", 0, 0, 0], ["Ta", "2d", 0, 0.5, 0.5], ["O", "4i", 0.25, 0, 0.2885], ["O", "8j", 0.0197, 0.25, 0.7695]], "relaxed_in": "r²SCAN", "starting_structure": "a guess, made by putting other elements into a known structure and scaling its cell"}, "ground_state": {"method": "r²SCAN", "program": "dft", "energy_above_hull_meV_per_atom": 0, "magnetic_order": "none"}, "notes_on_the_results": {"notes": ["The direction of the lowest principal value lies 2° from the normal to b and c.", "The conductivity would be 27% higher without four-phonon scattering, and 2% lower in the relaxation-time approximation.", "Our own correction for the longest sound waves, which phono3py's mesh samples poorly, gives 5% of the conductivity.", "The grains' walls are taken to scatter every phonon. The conductivity in grains includes 0.80 W/(m K) of tunnelling, which was calculated again with the walls' scattering added to the modes' widths. The values by axis within one grain include tunnelling.", "Tunnelling isn't calculated again for the mean values without four-phonon scattering and with one isotope of each element, but is held at 0.80 W/(m K).", "By the fitted force constants, the lowest optical mode at Γ is 42 cm⁻¹, with 100% of its kinetic energy on O (89% on O2 and 11% on O1); and the lowest mode of the waves that double the cell, at the zone-boundary point q = (1, 0, 0), is 44 cm⁻¹, with 68% of its kinetic energy on O (68% on O2) and 32% on Sr. A mode can be low because its atoms are heavy, so these shares needn't show which atom is held most loosely.", "At 600 K its phonons are strongly damped. Heat then also shifts their frequencies, which is left out, and can change the value by a third or more.", "A separate calculation of its harmonic spectrum, by frozen waves, found no imaginary mode at its own wavevectors.", "The remaining notes are on the crystal's structure and ground state.", "The crystal's relaxation began in space group P2_1/c with 20 atoms in the primitive cell, and ended within 0.03 Å of the higher symmetry of space group C2/m."]}, "run_times": {"this_property": ["Drawing of randomly displaced supercells: 3 s on 4 vCPUs (AMD EPYC).", "r²SCAN single point, 122 runs: from 11 s (30 atoms, 12 k-points) to 39 s (40 atoms, 12 k-points) on 4 vCPUs (Intel Xeon), summing to 50 min.", "r²SCAN single point, 24 runs (50 atoms): from 8 s (9 k-points) to 22 s (12 k-points) on 16 vCPUs (Intel Xeon), summing to 4.5 min.", "r²SCAN DFPT permittivity and Born charges with their ground state (10 atoms, 4×4×4 k-mesh, further k-points of its own for the field's response): 10 s on 16 vCPUs (Intel Xeon).", "phono3py and FourPhonon, phonon Boltzmann transport with three-phonon scattering and randomly sampled four-phonon processes, after a fit of force constants to given forces (10 atoms, 810 three-phonon q-points): 4.8 min on 16 vCPUs (AMD EPYC).", "Together these used 5.8 vCPU-hours."]}}